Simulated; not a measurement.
{"material": "amorphous Ni₄₄Au₃₁P₂₅", "nominal_atomic_percent": {"Au": 31.0, "Ni": 44.0, "P": 25.0}, "how_its_cells_were_made": "The learned potential PET-MAD-S 1.6 cooled 6 melts of about 100 atoms (starting temperature 1500 to 1700 K) at 17 to 19 K/ps, with its pressure corrected to DFT's, to 45% of their starting temperature, and then to 300 K in a few ps. VASP, in r²SCAN at one k-point, without spin, then relaxed each glass's atoms and volume at 0 K. So fast a quench leaves more disorder than a real glass has, and the composition may really crystallise or unmix.", "caution": "Some of these results are doubtful; see the notes after them.", "cell": "Number 5 of 6. One cell's values scatter about the glass's.", "atoms_in_the_cell": {"Au": 31, "Ni": 44, "P": 25}, "structure": {"method": "A learned potential's quench, relaxed in r²SCAN by VASP.", "cubic_cell_side_angstrom": 11.199, "positions_angstrom": {"Au": [[3.71, 9.58, 9.41], [8.46, 4.08, 6.5], [10.13, 1.11, 5.28], [0.57, 3.25, 4.4], [5.92, 5.85, 6.38], [3.28, 4.09, 6.63], [2.37, 5.68, 1.39], [9.98, 8.4, 9.63], [8.75, 5.13, 0.25], [5.77, 3.22, 5.18], [4.37, 4.6, 3.18], [6.96, 9.76, 6.02], [7.73, 8.16, 3.96], [3.82, 4.29, 10.23], [5.22, 7.16, 3.93], [7.34, 5.21, 4.0], [2.58, 2.88, 2.24], [3.14, 6.9, 9.89], [8.79, 10.66, 8.12], [6.29, 2.92, 2.25], [1.43, 8.26, 0.8], [8.62, 6.83, 6.17], [6.47, 3.55, 10.65], [6.26, 5.63, 1.43], [9.12, 5.96, 8.72], [5.88, 6.09, 9.32], [9.75, 9.44, 5.7], [4.21, 7.76, 1.27], [4.97, 8.15, 7.44], [5.67, 3.59, 7.96], [7.48, 8.21, 8.49]], "Ni": [[0.06, 10.76, 9.21], [0.67, 5.63, 3.48], [1.05, 10.29, 5.06], [7.49, 1.15, 4.8], [5.75, 9.78, 0.87], [1.28, 8.56, 9.09], [4.73, 9.77, 3.71], [0.62, 5.8, 8.67], [10.61, 3.94, 9.79], [0.3, 4.09, 1.07], [6.09, 1.09, 6.87], [8.83, 3.06, 3.88], [6.33, 0.27, 2.71], [0.93, 2.53, 6.82], [8.83, 10.74, 3.55], [3.61, 0.88, 3.59], [0.09, 7.63, 7.01], [8.08, 1.01, 0.28], [9.93, 2.2, 8.16], [1.02, 5.37, 6.2], [2.65, 7.34, 3.42], [2.95, 2.1, 8.52], [8.06, 7.51, 1.31], [11.0, 6.34, 10.92], [0.23, 8.09, 3.23], [10.55, 1.44, 10.6], [2.4, 8.95, 6.86], [6.04, 10.42, 8.49], [2.22, 9.84, 2.84], [0.38, 10.85, 1.09], [1.58, 2.68, 10.63], [7.6, 1.6, 8.97], [9.52, 6.36, 3.36], [5.25, 1.47, 9.34], [3.36, 6.86, 5.84], [2.55, 0.62, 0.8], [9.53, 2.72, 1.38], [3.8, 1.6, 6.04], [5.14, 1.06, 0.65], [9.72, 9.34, 1.67], [4.35, 10.32, 6.1], [0.97, 0.91, 3.2], [7.88, 9.57, 10.98], [1.91, 0.23, 7.2]], "P": [[1.9, 1.2, 5.16], [0.41, 9.78, 7.27], [3.6, 1.91, 10.61], [9.78, 10.61, 10.99], [0.81, 1.6, 8.78], [6.33, 7.73, 11.13], [3.0, 8.97, 4.78], [6.46, 11.19, 10.43], [10.23, 7.2, 1.51], [2.56, 5.4, 4.48], [8.23, 1.64, 6.83], [4.13, 0.32, 7.9], [8.82, 2.79, 10.31], [10.78, 4.19, 7.5], [8.23, 1.42, 2.59], [1.38, 4.87, 10.47], [2.12, 6.91, 7.6], [1.73, 10.18, 10.62], [10.16, 4.33, 2.82], [10.99, 10.27, 3.2], [4.08, 10.74, 1.88], [7.58, 9.61, 2.12], [0.48, 1.89, 1.27], [5.39, 0.51, 4.79], [10.91, 6.85, 5.02]]}}, "density": {"method": "The volume that VASP's r²SCAN gave after the learned potential's quench.", "known_error": "Against 31 measured amorphous metals it was 3% high on average, and its root-mean-square error in a change was 9%.", "g_per_cm3": 11.2}, "resistivity": {"method": "Calculated by the Kubo–Greenwood formula, in r²SCAN without spin, by our plane-wave PAW DFT code, at 500 eV on a shifted 3×3×3 mesh. The formula's delta function is broadened to a half-width of 0.1 eV at 1/e of its height. The conductivity is averaged over the axes. The structure is VASP's relaxed one, with no thermal motion, so the temperature enters only by the Fermi function. Spin–orbit coupling, localisation beyond the cell, and a real sample's impurities, voids and surfaces are left out.", "known_error": "It narrowly missed our bar on 93 measured amorphous metals with under 40% of Mn, Fe and Co. It was about 10% low on average, and the root-mean-square error of the logarithm was 26% (32% among films), against 53% for one constant. By a split made afterwards, the 71 that are based on transition metals give 21% against 28%, with 83% of clearly different pairs in the right order, where our bar is 85%. All ten that measure over 300 µΩ cm came out at 0.4 to 0.7 of that. Only one of the 93 held nitrogen, and none was a boride or phosphide of an early transition metal.", "at_300_k_microohm_cm": 143.0, "at_other_broadenings_microohm_cm": {"0.05 eV": 148.0, "0.2 eV": 149.0, "0.4 eV": 152.0}, "notes_on_the_results": {"cautions": ["Among the checked alloys that were calculated at 100 to 200 µΩ cm, one constant did as well as this method (22%), so a small difference from another such alloy may not be real."]}}, "density_of_states": {"method": "Our sums over the same levels, in r²SCAN without spin, by our plane-wave PAW DFT code, each broadened by exp(−x²/s²) with s = 0.15 eV, and counting both spins.", "known_error": "It wasn't checked against measurements. A measured Sommerfeld coefficient is larger than the bare one, by the electrons' coupling to vibrations and spins.", "at_the_fermi_level_per_ev_and_atom": 0.44}, "notes_on_the_results": {"caution": ["Some or all of this alloy's cells have partly unmixed, into domains about as wide as a cell. So the values can depend on the cell's size, and needn't be a uniform glass's."]}, "run_times": ["r²SCAN ground state and Kubo–Greenwood sums in our DFT code (100 atoms): 270 s on 16 vCPUs (AMD EPYC)."]}